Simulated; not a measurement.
{"formula": "HgSbF6", "space_group": "P4_2/mcm", "property": "Bader charges", "method": {"name": "r²SCAN, with Bader's analysis of the density", "program": "our DFT code", "known_error": "In our tests on over 100 crystals, our DFT code's and VASP's mean charges of an element differed by 0.01 e in the median, and by about 0.3 e at most, in perchlorates, where our DFT code's match a calculation with all the electrons."}, "notes": ["A Bader charge is not an oxidation state: in a salt it's usually smaller, and in an alloy it also counts how the atoms share the space.", "Our own script averages the atoms' charges, and gives any maximum of the density on a bond between two like atoms of a non-metal or metalloid to those atoms.", "The values leave out spin–orbit coupling.", "The remaining notes are on the crystal's structure and ground state.", "r²SCAN can choose the wrong magnetic order, or give one to a crystal that really has none."], "caution": "The crystal's structure or ground state is in some doubt; see the notes after the results.", "structure": {"cell": {"a": 5.178, "c": 9.677}, "sites": [["Hg", "2b", 0, 0, 0.25], ["Sb", "2c", 0.5, 0.5, 0], ["F", "4i", 0.2396, 0.2396, 0], ["F", "8o", 0.3156, 0.3156, 0.3619]], "relaxed_in": "r²SCAN", "starting_structure": "a calculated one, made by putting other elements into a structure from the Materials Project or the Crystallography Open Database and relaxing it with the learned potential PET-OMat"}, "values": {"mean_charges_e": {"Hg": 0.92, "Sb": 3.38, "F": -0.72}, "mean_basin_volumes_Å3": {"Hg": 26.8, "Sb": 8.3, "F": 15.7}}, "ground_state": {"method": "r²SCAN", "program": "our DFT code", "energy_above_hull_meV_per_atom": 87, "magnetic_order": "antiferromagnetic"}, "notes_on_the_results": {"notes": ["The remaining notes are on the crystal's structure and ground state.", "In its magnetic order, a distortion strains the crystal by up to 0.3%, which is averaged out in the structure that is given.", "In r²SCAN, a gap as narrow as this crystal's is often half the real one, or less."]}, "run_times": {"this_property": ["Our DFT code, r²SCAN single point with Bader charges (32 atoms, 72 k-points, spin-polarised): 49 s on 16 vCPUs (Intel Xeon)."]}}